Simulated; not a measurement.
{"formula": "LiMnP2O7", "space_group": "C2", "property": "electric field gradients and quadrupole couplings", "method": {"name": "r²SCAN+U (U = 1.7 eV on Mn)", "program": "dft", "known_error": "In our tests on 74 crystals, none a known magnet or with a U, 83 quadrupole couplings lay typically 10% from the measured ones, but small ones can be far off, and in four salts with nearly degenerate d orbitals Fe's Mössbauer splittings were mostly 1.6 to 3 times too large."}, "notes": ["The gradients are for atoms at rest. Vzz is the tensor's principal value of largest size. A coupling is the size of eQVzz/h, for the isotope's tabulated quadrupole moment Q (Stone, IAEA, INDC(NDS)-0833, 2021). A site's number counts its element's sites in the structure's order.", "The gradients are those of the magnetic state, whose order, uneven filling of the orbitals or slight distortion can give a site a gradient or an asymmetry that the structure's symmetry forbids. Where it makes a site's atoms differ, the largest is given. An NQR line leaves out the hyperfine field of that order, which would split it.", "The remaining notes are on the crystal's structure and ground state.", "In our tests on oxides, the gap in r²SCAN with a U missed measured ones by 0.5 eV on average, and was about as often too wide as too narrow.", "r²SCAN+U can choose the wrong magnetic order, or give one to a crystal that really has none."], "caution": "The crystal's structure or ground state is in some doubt; see the notes after the results.", "values": {"sites": {"Li": {"Vzz_1e21_V_per_m2": 0.25, "asymmetry": 0.34, "isotope": "7Li", "quadrupole_coupling_size_MHz": 0.238, "highest_NQR_line_MHz": 0.122}, "Mn": {"Vzz_1e21_V_per_m2": -4.68, "asymmetry": 0.11, "Vzz_axis": "at 84° to its shortest bond (to O)", "isotope": "55Mn", "quadrupole_coupling_size_MHz": 37.3, "highest_NQR_line_MHz": 11.2}, "P": {"Vzz_1e21_V_per_m2": 5.57, "asymmetry": 0.47}, "O1": {"Vzz_1e21_V_per_m2": 14.3, "asymmetry": 0.3, "isotope": "17O", "quadrupole_coupling_size_MHz": 8.83, "highest_NQR_line_MHz": 2.6}, "O2": {"Vzz_1e21_V_per_m2": 9.93, "asymmetry": 0.59, "isotope": "17O", "quadrupole_coupling_size_MHz": 6.15, "highest_NQR_line_MHz": 1.74}, "O3": {"Vzz_1e21_V_per_m2": 11.3, "asymmetry": 0.28, "isotope": "17O", "quadrupole_coupling_size_MHz": 7.0, "highest_NQR_line_MHz": 2.07}, "O4": {"Vzz_1e21_V_per_m2": 9.22, "asymmetry": 0.35, "isotope": "17O", "quadrupole_coupling_size_MHz": 5.71, "highest_NQR_line_MHz": 1.67}}}, "structure": {"cell": {"a": 6.713, "b": 8.026, "c": 4.542, "beta": 107.37}, "sites": [["Li", "2a", 0, 0, 0], ["Mn", "2a", 0, 0.3771, 0], ["P", "4c", 0.1994, 0.7128, 0.4083], ["O", "2b", 0, 0.7751, 0.5], ["O", "4c", 0.1251, 0.1981, 0.284], ["O", "4c", 0.1623, 0.5395, 0.2693], ["O", "4c", 0.2315, 0.8438, 0.1901]], "relaxed_in": "r²SCAN+U (U = 1.7 eV on Mn)", "starting_structure": "a calculated one from the Materials Project"}, "ground_state": {"method": "r²SCAN+U", "program": "dft", "energy_above_hull_meV_per_atom": 0, "magnetic_order": "antiferromagnetic"}, "notes_on_the_results": {"notes": ["By Löwdin's projections, Mn's d orbitals hold 4.93 electrons, and dxy + dx²−y² − (dxz + dyz)/2 − dz² is −0.47, with z along the axis of Vzz. These counts move charge from anions to cations, so they compare only between sites with like neighbours, and to about 0.03 electron. A positive imbalance makes Vzz more positive, but uneven p orbitals, which aren't counted, often outweigh it.", "The remaining notes are on the crystal's structure and ground state.", "The electrons with a U may settle in several states, and this is the lowest that a search found in this cell."]}, "run_times": {"this_property": ["r²SCAN+U single point with electric field gradients (22 atoms, 192 k-points, spin-polarised): 58 s on 16 vCPUs (Intel Xeon).", "r²SCAN+U single point (22 atoms, 192 k-points, spin-polarised): 19 s on 16 vCPUs (AMD EPYC).", "Together these used 21 vCPU-minutes."]}}